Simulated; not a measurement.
{"formula": "Cs4GeSiS6", "space_group": "Cm", "property": "refractive index and optical absorption", "method": {"name": "r²SCAN+rVV10 by independent particles, moved to HSE06's gap, without excitons, local fields, phonons or spin–orbit coupling", "program": "dft", "known_error": "In our tests on 54 crystals with direct gaps over 1.2 eV, it missed the refractive index measured below the gap by 3% on average, while Abbe numbers were about a quarter too high, and absorption near the edge was often only half the measured."}, "notes": ["The onsets share the error of HSE06's gap. In our tests on 150 semiconductors to which it gave 1 to 4 eV, HSE06 missed the measured gap by 0.3 eV on average, and was up to about 1 eV too narrow in ionic ones.", "Coordinates of k are in the reciprocal axes of the conventional cell.", "The remaining notes are on the crystal's structure and ground state.", "The gap in r²SCAN+rVV10 is typically 20 to 30% too narrow, by our tests."], "structure": {"cell": {"a": 13.625, "b": 7.14, "c": 9.872, "beta": 124.65}, "sites": [["Cs", "2a", 0, 0, 0], ["Cs", "2a", 0.1582, 0, 0.7144], ["Cs", "2a", 0.3754, 0, 0.5399], ["Cs", "2a", 0.7778, 0, 0.1707], ["Ge", "2a", 0.6909, 0, 0.536], ["Si", "2a", 0.4634, 0, 0.1798], ["S", "2a", 0.2945, 0, 0.1338], ["S", "2a", 0.4687, 0, 0.9739], ["S", "2a", 0.6854, 0, 0.7499], ["S", "2a", 0.8651, 0, 0.5794], ["S", "4b", 0.0721, 0.2699, 0.3511]], "relaxed_in": "r²SCAN+rVV10", "starting_structure": "a calculated one from the Open Quantum Materials Database"}, "values": {"refractive_index_at_long_wavelengths": 1.93, "electronic_permittivity": 3.72, "refractive_index_at_589_nm": 1.99, "refractive_index_at_589_nm_by_polarisation": {"along b": 1.91, "at 19° from a": 2.01, "at 54° from c": 2.03}, "birefringence_at_long_wavelengths": 0.105, "birefringence_at_589_nm": 0.124, "abbe_number": 23, "onset_of_direct_absorption_at_1_per_μm_eV": 3.89, "onset_above_band_gap_eV": 0.22, "onset_of_direct_absorption_at_10_per_μm_eV": 4.54, "direct_absorption_at_589_nm_per_μm": 0, "efficiency_of_an_ideal_solar_cell_0.5_μm_thick_by_direct_absorption_percent": 0.2}, "ground_state": {"method": "r²SCAN+rVV10", "program": "dft", "energy_above_hull_meV_per_atom": 1, "magnetic_order": "none"}, "notes_on_the_results": {"notes": ["Every transition is moved up by 0.75 eV, which makes the least direct gap 3.71 eV, as in HSE06. The band gap in HSE06 is 3.67 eV, and without phonons nothing is absorbed between the two.", "The transition across r²SCAN+rVV10's least direct gap, at the zone-boundary point k = (1, 0, −0.5), is weak: its Kane energy 2|p|²/m is 0.03 eV, as a mean over polarisations. The first transition at that point whose mean Kane energy is 1 eV or more lies 0.90 eV higher.", "Some polarisation reaches 1 per μm at 3.82 eV, and at 4.16 eV all of them do, a spread of 0.33 eV. The first polarisation lies at 17° from c and the last along a, 40° apart.", "Up to 11 eV, the mean ε₂, smoothed by 0.1 eV, has peaks of 4.9 at 6.5 eV, 7.2 at 7.6 eV and 6.4 at 8.5 eV.", "The remaining notes are on the crystal's structure and ground state.", "The crystal's relaxation began in space group P1 with 12 atoms in the primitive cell, and ended within 0.03 Å of the higher symmetry of space group Cm."]}, "run_times": {"this_property": ["HSE06 single point with band energies (12 atoms, 36 k-points, bands at 7 k-points): 36 s on 32 vCPUs (Intel Xeon).", "r²SCAN+rVV10 single point with independent-particle optics (12 atoms, 48 k-points, 114 bands, k·p interpolation between the k-points): 20 s on 16 vCPUs (AMD EPYC).", "r²SCAN+rVV10 single point with independent-particle optics (12 atoms, 48 k-points, 1 k-point for the optics, 29 empty bands): 22 s on 16 vCPUs (Intel Xeon).", "Together these used 30 vCPU-minutes."]}}